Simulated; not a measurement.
{"formula": "MnTa2F12", "space_group": "P-1", "property": "magnetic ground state among collinear orders", "method": {"name": "r²SCAN+U+rVV10 (U = 1.7 eV on Mn)", "program": "dft", "known_error": "On oxides and halides with a U in our tests, it told rightly whether a magnet has a net moment or is an antiferromagnet in 158 of 184, missed measured ordered moments by 0.3 μB on average, and gave an order to 10 of 11 that really have none. Its competing phases and elements may have used one too. Put on one zero, their energies agreed within 0.13 meV per atom in nine of ten, but about one magnetic run in fifty ended in another state."}, "notes": ["The moments are spins alone, and a site's is that within a sphere whose radius is about 0.4 of its atom's shortest bond.", "The values with spin–orbit coupling rest on a further run, with no atom moved and the spins started along c. All the others leave it out.", "In our tests on five chlorides and bromides, the gap in r²SCAN with a U was up to 1.5 eV too narrow. We have tested no fluoride, whose gap may be several eV too narrow.", "With spin–orbit coupling a gap in r²SCAN+U+rVV10 is usually too narrow, so it needn't be nearer the real one than the gap without."], "caution": "Some of these results are doubtful; see the notes after them.", "structure": {"cell": {"a": 4.993, "b": 5.465, "c": 8.732, "alpha": 74.54, "beta": 90.04, "gamma": 63.54}, "sites": [["Mn", "1a", 0, 0, 0], ["Ta", "2i", 0.2586, 0.5183, 0.7255], ["F", "2i", 0.0293, 0.2617, 0.4534], ["F", "2i", 0.0031, 0.7339, 0.8635], ["F", "2i", 0.0648, 0.2718, 0.7965], ["F", "2i", 0.466, 0.7351, 0.0704], ["F", "2i", 0.4478, 0.7472, 0.7086], ["F", "2i", 0.4662, 0.7323, 0.3723]], "relaxed_in": "r²SCAN+U+rVV10 (U = 1.7 eV on Mn)", "starting_structure": "a guess, made by putting other elements into another crystal's structure, and relaxing or resizing it with learned potentials"}, "values": {"magnetic_order": "ferromagnetic", "kind_of_order_is_decided_in_this_method": false, "net_moment_μB_per_formula_unit": 5.0, "magnetisation_T": 0.29, "site_moments_μB": {"Mn": 4.26}, "with_spin_orbit": {"sizes_of_spin_moments_μB": {"Mn": 4.26}, "net_spin_moment_μB_per_formula_unit": 5.0}, "without_it_on_the_same_k_points": {"sizes_of_spin_moments_μB": {"Mn": 4.26}, "net_spin_moment_μB_per_formula_unit": 5.0}}, "ground_state": {"method": "r²SCAN+U+rVV10", "program": "dft", "energy_above_hull_meV_per_atom": 0}, "notes_on_the_results": {"notes": ["The lowest orders that were compared lie within 1 meV per magnetic atom of each other, so in this method the crystal would order only below about 10 K, if at all, unless other pairs of spins couple more strongly.", "The magnetic order is undecided, since the lowest states are too close to rank with confidence. One of them has opposed spins and no net moment, and the values are for another.", "This is the lowest state found from 12 collinear starts. With the full k-points, and relaxed only where that promised a gain, the best other state, in which the share of Mn–Mn pairs that are opposed is none at 4.99 Å, all at 5.46 Å and none at 8.73 Å, lies within 0.1 meV per Mn of it."]}}